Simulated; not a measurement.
{"subject": "Diffusion of one Ge adatom on bare TiN(111), ending in Ti", "series": ["Adatoms on bare TiN(111), ending in Ti, in which the adatom changes", "Ge adatoms on bare faces of compounds and semiconductors, in which the substrate changes"], "substrate": "The cell has Ti₄₈N₃₆O₁₂ and one adatom, in 10.35 × 10.35 Å at 120°, and is 23.7 Å high. The slab was cut from the bulk crystal, with 7 atomic layers, of which 4 are Ti. The lowest 3 are held at the bulk's places. A held layer of O covers its back. Its lattice constants are r²SCAN+rVV10's. This slab's lowest state is magnetic in r²SCAN+rVV10, and more weakly so in RPBE, which wasn't checked against a measurement. In rev-vdW-DF2 the slab's moments of over 0.3 μB are all parallel. The clean slab was relaxed in each semilocal method, also from one random shake, which found nothing lower by over 0.02 eV.", "method": {"rev-vdW-DF2": "Plane-wave PAW in the DFT code, with a cutoff of 510 eV (the middle of a smooth one), 3 × 3 k-points centred on Γ, Gaussian smearing of 0.15 eV extrapolated to zero, and a dipole correction. Spin is collinear, with a free moment. Each site and saddle is converged to 0.03 eV/Å on DFT's own forces, and each saddle's DFT curvature along its path is negative or nearly zero, unless a doubt says otherwise. Forces had an SCF tolerance of 1e-6 eV an atom, which is looser than the default. Each energy had the default, and the program's search for lower electronic states. In a magnetic slab that search keeps the order of the slab's moments.", "r²SCAN+rVV10": "Converged in the same way in the same cell, with a cutoff of 570 eV. Its points began at rev-vdW-DF2's, and it had no search of its own for other sites or paths.", "RPBE": "Converged in the same way in the same cell, with a cutoff of 510 eV. Its points began at rev-vdW-DF2's, and it had no search of its own for other sites or paths.", "search": "The learned potential PET-MAD-S v1.6.0, corrected to this case's 16 rev-vdW-DF2 points, proposed the structures. From 6 unlike places it found 2 sites and traced 2 paths between sites. Exchange with the surface's atoms isn't covered. Every energy here is DFT's, but which sites a saddle joins, and the stability of each point in other directions, rest on that corrected potential.", "left_out": "The energies have no zero-point or thermal part, and no spin–orbit coupling. The cell is neutral, and the surface has no defects but those named."}, "known_errors": ["Against 87 measured barriers on flat faces, mostly of metals, r²SCAN+rVV10's median error is 26% (0.08 eV), more often too high than too low, which misses our mark of 20%. Between cases that share an adatom or a substrate and differ by over 0.1 eV, it has the right order in 169 of 186 pairs, with a mean error of 47% of the mean difference. The measurements have errors too, and those of different laboratories sometimes differ severalfold. Only 9 of them aren't on metals (Ge(001), Si(001), TiO2(110), graphene), and there the median error is 31% (0.09 eV), or 26% in PBEsol.", "Against 26 measured adsorption energies of metal atoms, nearly all on metals, r²SCAN+rVV10's median error is 26% (0.53 eV; always guessing the measured median gives 15%), and it binds too strongly in 21. That misses our mark of 10%.", "A harder search from other starts, begun on another potential, was made for 19 random cases of this sort (4 slower ones, on the less symmetric faces above all, had not ended, and may do worse). It changed 1 of 18 barriers by over 0.03 eV (+0.12 eV), and 3 more had a value in only one of the searches. Rearranged structures are only met by chance, and it met one over 0.1 eV below the usual search's lowest in 4 of those cases. In one its lowest site was 0.1 eV (3%) lower.", "Thicker or wider slabs of this sort weren't tried with an adatom."], "meanings": "An adsorption energy is from the clean slab and the free atom, and is negative where the atom binds. A barrier for hopping is the highest saddle on the lowest route that was found from the adatom's lowest site to a copy of it, less that site's energy. A structure counts as rearranged, and not as a site, if an atom of the slab has left its place, or if the adatom lies over 2 Å below where it would touch the slab from above (by covalent radii).", "doubts": ["Some of these results are doubtful; see the notes after them."], "energies_eV": {"barrier for hopping, in the easiest direction": {"rev-vdW-DF2": 0.246, "r²SCAN+rVV10": 0.237, "RPBE": 0.218}, "adsorption energy": {"rev-vdW-DF2": -4.867, "r²SCAN+rVV10": -4.99, "RPBE": -4.29}}, "agreement_between_methods": ["The barrier for hopping spans 0.028 eV among these 3 methods, or 12% of their mean size.", "The adsorption energy spans 0.700 eV among these 3 methods, or 15% of their mean size.", "They agree on the sign of each energy that more than one of them gives."], "rates_per_second": {"about": "At 25, 100, 250 and 400 °C, for crossing one copy of that saddle from the site that its barrier counts from, by transition-state theory with no tunnelling or recrossing. Every method takes rev-vdW-DF2's prefactors, which treat the adatom alone, on a held slab, as a quantum harmonic oscillator. The prefactors haven't been checked against measurements, and an error of 0.1 eV in a barrier changes a rate 49-fold at 25 °C and 5.6-fold at 400 °C.", "hopping, in the easiest direction": {"prefactor": "2.6e12, 2.6e12, 2.6e12, 2.6e12 (from vibrations of 2.9, 3.0 and 5.0 THz at the site, and 3.4 and 4.9 THz across the saddle)", "rev-vdW-DF2": "1.8e8, 1.3e9, 1.1e10, 3.8e10", "r²SCAN+rVV10": "2.6e8, 1.7e9, 1.4e10, 4.4e10", "RPBE": "5.5e8, 3.0e9, 2.1e10, 6.1e10", "fastest_over_slowest": "3, 2.4, 1.9, 1.6"}}, "routes_in_rev-vdW-DF2": {"barrier for hopping, in the easiest direction": "Routes of this height span the whole plane. On the corrected potential one of them has 2 moves, of 1.7 and 1.7 Å, and advances by (0.0, -3.0) Å."}, "sites_and_saddles_in_rev-vdW-DF2": {"lowest site": {"nearest_neighbours_A": "2 Ti at 2.58, 1 Ti at 2.59", "height_over_the_clean_slab's_outermost_atom_A": 1.95, "most_displaced_atom_of_the_slab": "Ti, by 0.03 Å", "adatom's_Bader_charge_e": -0.94, "adatom's_Hirshfeld_moment_muB_along_the_top_layer's": -0.02, "change_in_the_work_function_eV": 0.18, "atoms_around_the_adatom_A": "Ge 0.00 0.00 0.00; Ti -1.71 -0.01 -1.94; Ti 0.87 1.48 -1.93; Ti 0.87 -1.49 -1.93; N -0.85 1.49 -3.08; N -0.85 -1.50 -3.07; N 1.73 -0.01 -3.07; Ti -1.70 2.95 -1.94; Ti -1.70 -2.97 -1.94; Ti 3.43 -0.01 -1.94"}, "saddle of the hop": {"energy_over_the_lowest_site_eV": 0.246, "nearest_neighbours_A": "2 Ti at 2.53", "height_over_the_clean_slab's_outermost_atom_A": 1.99, "most_displaced_atom_of_the_slab": "Ti, by 0.08 Å", "adatom's_Bader_charge_e": -0.85, "adatom's_Hirshfeld_moment_muB_along_the_top_layer's": -0.02, "change_in_the_work_function_eV": 0.2, "adatom's_rough_share_of_the_motion_along_the_path": 0.97, "atoms_around_the_adatom_A": "Ge 0.00 0.00 0.00; Ti -1.26 0.80 -2.04; Ti 1.34 -0.70 -2.03; Ti -1.21 -2.11 -1.96; N -0.38 -0.68 -3.17; Ti 1.32 2.28 -1.95; N -0.38 2.31 -3.10; N 2.21 0.82 -3.10"}, "other site 1": {"energy_over_the_lowest_site_eV": 0.12, "nearest_neighbours_A": "2 Ti at 2.61, 1 Ti at 2.62", "height_over_the_clean_slab's_outermost_atom_A": 1.98, "most_displaced_atom_of_the_slab": "N, by 0.08 Å", "adatom's_Bader_charge_e": -0.86, "adatom's_Hirshfeld_moment_muB_along_the_top_layer's": -0.04, "change_in_the_work_function_eV": 0.19, "atoms_around_the_adatom_A": "Ge 0.00 0.00 0.00; Ti 1.69 0.00 -1.99; Ti -0.85 1.47 -1.99; Ti -0.85 -1.47 -1.99; N 0.00 0.00 -3.17; Ti 1.71 2.97 -1.97; Ti 1.72 -2.98 -1.97; Ti -3.44 0.00 -1.97"}}, "clean_surface": {"work_function_eV": {"rev-vdW-DF2": 4.71, "r²SCAN+rVV10": 4.57, "RPBE": 4.34}, "top_layer's_d_band_centre_from_the_Fermi_level_eV": {"rev-vdW-DF2": {"Ti": 1.06}}, "largest_Hirshfeld_moment_of_an_atom_muB": {"rev-vdW-DF2": 0.62, "r²SCAN+rVV10": 0.79, "RPBE": 0.7}}, "free_atom": {"moment_muB": {"rev-vdW-DF2": 2.0, "r²SCAN+rVV10": 2.0, "RPBE": 2.0}}, "notes_on_the_results": {"doubts": ["For the saddle of the hop and other site 1, the program warned in rev-vdW-DF2 that it couldn't confirm the electronic state as the lowest.", "For the saddle of the hop, the program warned in r²SCAN+rVV10 that it couldn't confirm the electronic state as the lowest.", "For the lowest site, saddle of the hop and other site 1, the program warned in RPBE that it couldn't confirm the electronic state as the lowest."]}, "run_times": ["r²SCAN+rVV10 relaxation of a clean slab (96 atoms): 1,383 s on 16 vCPUs (AMD EPYC).", "rev-vdW-DF2 relaxation of a clean slab, 2 runs (96 atoms): 55 to 459 s each on 16 vCPUs (AMD EPYC).", "search for sites and paths on the learned potential PET-MAD-S v1.6.0 (97 atoms): 112 s on 8 vCPUs (AMD EPYC).", "rev-vdW-DF2 single points that steer the search in the DFT code, 3 runs (97 atoms): 185 to 342 s each on 16 vCPUs (AMD EPYC 9755).", "search for sites and paths on the learned potential PET-MAD-S v1.6.0, corrected to the DFT points so far, 3 runs (97 atoms): 96 to 231 s each on 8 vCPUs (AMD EPYC).", "rev-vdW-DF2 points that settle a minimum, and its search for lower states, in the DFT code, 2 runs (97 atoms): 1,262 to 1,404 s each on 16 vCPUs (Intel Xeon).", "rev-vdW-DF2 points that settle a saddle, and its search for lower states, in the DFT code (97 atoms): 1,278 s on 16 vCPUs (AMD EPYC).", "rev-vdW-DF2 single point of a clean slab, with the search for lower states, in the DFT code (96 atoms): 538 s on 16 vCPUs (AMD EPYC).", "rev-vdW-DF2 states of a free atom in the DFT code (1 atoms): 90 s on 8 vCPUs (AMD EPYC).", "rev-vdW-DF2 single points for the adatom's vibrations in the DFT code, 2 runs (97 atoms): 518 to 599 s each on 16 vCPUs (AMD EPYC, Intel Xeon).", "r²SCAN+rVV10 single point of a clean slab, with the search for lower states, in the DFT code (96 atoms): 1,180 s on 16 vCPUs (AMD EPYC).", "r²SCAN+rVV10 states of a free atom in the DFT code (1 atoms): 449 s on 8 vCPUs (Intel Xeon).", "r²SCAN+rVV10 points that settle a minimum, and its search for lower states, in the DFT code, 2 runs (97 atoms): 970 to 2,224 s each on 32 vCPUs (AMD EPYC, Intel Xeon).", "r²SCAN+rVV10 points that settle a saddle, and its search for lower states, in the DFT code (97 atoms): 3,022 s on 32 vCPUs (Intel Xeon).", "RPBE relaxation of a clean slab, 2 runs (96 atoms): 45 to 466 s each on 16 vCPUs (AMD EPYC).", "RPBE single point of a clean slab, with the search for lower states, in the DFT code (96 atoms): 516 s on 16 vCPUs (AMD EPYC).", "RPBE states of a free atom in the DFT code (1 atoms): 87 s on 8 vCPUs (AMD EPYC 9755).", "RPBE points that settle a minimum, and its search for lower states, in the DFT code, 2 runs (97 atoms): 1,090 to 1,648 s each on 16 vCPUs (AMD EPYC).", "RPBE points that settle a saddle, and its search for lower states, in the DFT code (97 atoms): 1,656 s on 16 vCPUs (Intel Xeon)."]}